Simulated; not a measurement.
{"material": "amorphous SiO₂/largely crystalline HfO₂ with an oxide layer of 75% Ti and 25% Sr", "family": "dipole layers between amorphous silica and largely crystalline hafnia", "design": {"dopant": "Ti", "codopant": "Sr", "share": 25}, "added_cations_1e14_per_cm2": {"Sr": 1.81, "Ti": 5.44}, "method": "Learned potentials made this structure. NEP89 quenched the two films, and PET-MAD relaxed them, and then, with every mass set to 25 u, melted the middle of the stack at 5000 K, held it at 3200 K for 4.5 ps, cooled it to 1400 K in 9 ps and then to 100 K, and relaxed it. r²SCAN at 500 eV (PAW, Γ point, dipole correction) then relaxed it for up to 12 steps, towards 0.12 eV/Å. Atoms tagged 0 stayed where the potentials put them, and those tagged 2 moved as one body. The undoped stacks' and crystalline oxides' values were calculated beforehand in the DFT code, with the same PAW files. A threshold shift is the vacuum step of a blank, which is the same stack with a layer of HfO₂, less this stack's.", "check_against_measurements": "This method missed its check: for six elements, differences between mean shifts were 0.32 V off, where 0.25 was allowed and predicting no change gives 0.44. That supports a large change's direction, and not its size. The other quantities are unchecked. Measured with Sr alone, in other stacks: the most negative of five caps of unknown dose (Kirsch et al., Applied Physics Letters, 2008), whose shifts were 0.25 to 0.6 V in size (Sivasubramani et al., VLSI Symposium 2007). Measured with Ti alone, in other stacks: about +0.25 V for 1 nm of its oxide (Maeng et al., Applied Physics Letters 96, 082905, 2010).", "limits": "There is no silicon channel, gate metal or fixed charge, and the layer was put at the interface by hand. The potentials have no explicit long-range electrostatics. PET-MAD's energies favour large dipoles more than r²SCAN's do, so it probably exaggerates differences between layers. The slab's free faces can set its gap. The melt's height is fixed by an assumed volume for each oxide, which the added thickness mostly repeats.", "note": "This is one small glass. Its step scatters from glass to glass by 0.6 to 1.2 V, depending on the layer, so only the mean of many is a prediction. A state's shares are as the DFT code divides it among the atoms, and another division would give other shares.", "zero_of_the_shifts": "The blank only adds HfO₂ to HfO₂, which should shift nothing, yet its vacuum step lies 0.26 ± 0.05 V from that of the stack with no layer, for an unknown cause. So the zero of these shifts is unsure by about that much, and those from the blank were mostly more negative than the measured ones.", "threshold_shift_of_all_cells_V": {"mean": -0.443, "standard_error": 0.079, "cells": 128, "mean_from_the_stack_with_no_layer": -0.178}, "r2SCAN": {"vacuum_step_hafnia_less_silica_eV": -0.676, "slab_gap_eV": 2.881, "highest_filled_state_shares": {"Si": 0.0, "O": 0.95, "Hf": 0.05, "Sr": 0.0, "Ti": 0.0}, "lowest_empty_state_shares": {"Si": 0.01, "O": 0.21, "Hf": 0.02, "Sr": 0.0, "Ti": 0.76}, "threshold_shift_V": -0.742, "largest_force_left_eV_per_angstrom": 0.092, "dopants": {"Sr": {"effective_coordination_number": 6.58, "oxygen_bond_angstrom": 2.552, "share_of_its_oxygens_on_Si": 0.67, "share_of_its_oxygens_on_Hf": 0.33}, "Ti": {"effective_coordination_number": 4.81, "oxygen_bond_angstrom": 1.903, "share_of_its_oxygens_on_Si": 0.61, "share_of_its_oxygens_on_Hf": 0.3}}, "Si_O_Si_bridges": 39, "oxygens_on_one_Si": 18, "O_O_bonds": 0}, "structure_from_the_learned_potentials": {"cell_angstrom": [10.5, 10.5, 29.0], "elements": "Si O O Si Si Si Si O O Si Si O Si O O O O O O Si O O Si O O O O Si O Si O Si O O O O O O Si O O O Si O Si O Si Si O Si O Si Si O O Si O O O O O O O Si O Si O O O O O O O O O Hf Hf Hf O O O Hf O Hf O Hf O Hf Hf Hf O O O Hf O O Hf Hf O O Hf Hf O O O Hf O O Hf O O Hf O O O O O Hf Hf O O Hf O O Hf O O Hf Hf O O O O O O O O O O O Hf O O O Sr O O O O Ti O Ti O O O Ti O O O Ti Ti O O O Sr Ti", "tags": "0001100000110101011101100110010111110111010011111000110111100100101010101212122222122221221121121121212111221112112121221122122221112112112111221111111111111111111111", "positions_angstrom": [[0.76, 0.581, 5.984], [4.452, 4.374, 8.15], [8.65, 3.185, 6.873], [2.642, 2.595, 9.966], [8.56, 5.205, 10.092], [4.683, 7.5, 6.683], [5.706, 1.906, 6.076], [0.191, 9.733, 6.69], [2.17, 0.05, 5.331], [8.631, 1.666, 6.284], [4.878, 7.661, 16.293], [4.337, 6.29, 10.195], [9.533, 9.768, 7.833], [4.256, 3.731, 17.585], [4.379, 6.017, 6.07], [2.169, 5.904, 15.006], [1.183, 1.844, 6.909], [9.95, 0.803, 11.637], [7.592, 4.049, 10.693], [7.1, 3.103, 11.9], [5.341, 3.475, 5.811], [5.581, 10.326, 9.714], [6.224, 4.517, 14.312], [3.704, 10.429, 7.586], [3.813, 7.754, 8.039], [3.35, 0.706, 14.484], [9.478, 5.686, 11.334], [9.352, 4.511, 7.476], [2.787, 3.875, 6.173], [2.111, 1.683, 14.822], [4.206, 8.718, 5.693], [8.327, 2.623, 14.651], [10.01, 9.995, 9.351], [8.183, 2.584, 13.016], [2.496, 3.27, 14.692], [6.064, 4.065, 12.736], [7.197, 1.58, 5.533], [1.131, 8.447, 13.823], [3.651, 4.996, 9.404], [4.562, 6.079, 16.727], [8.646, 0.603, 7.526], [3.5, 3.868, 10.582], [1.56, 3.396, 7.12], [2.054, 3.38, 8.665], [3.17, 7.269, 9.438], [5.564, 10.193, 12.54], [0.148, 5.623, 12.441], [0.989, 1.057, 12.091], [2.459, 8.325, 10.352], [7.62, 7.162, 7.832], [9.89, 1.242, 5.29], [4.726, 0.668, 8.616], [6.3, 0.177, 11.172], [1.602, 2.192, 11.1], [8.622, 8.436, 7.829], [9.386, 9.996, 10.856], [7.676, 6.468, 9.409], [3.674, 1.464, 9.57], [1.87, 10.234, 11.932], [9.582, 4.357, 9.073], [0.354, 4.46, 6.841], [10.054, 8.678, 11.529], [4.675, 0.869, 5.356], [4.265, 4.461, 6.525], [7.78, 10.007, 10.986], [3.661, 10.243, 5.961], [2.339, 5.9, 8.991], [8.454, 5.859, 7.248], [0.868, 4.242, 12.92], [5.608, 1.663, 7.693], [1.406, 6.54, 11.979], [6.298, 7.531, 6.945], [2.63, 8.865, 19.602], [6.568, 1.641, 23.707], [5.095, 8.778, 20.097], [5.13, 1.64, 22.182], [6.926, 1.222, 17.179], [10.386, 5.135, 22.177], [6.243, 10.389, 21.895], [9.013, 5.134, 23.646], [3.717, 6.895, 21.702], [10.38, 1.639, 22.178], [6.987, 3.152, 17.891], [5.128, 8.641, 22.187], [3.715, 10.393, 21.699], [7.716, 10.388, 23.279], [8.975, 3.38, 21.694], [3.928, 7.128, 19.435], [7.718, 6.888, 23.28], [7.719, 3.385, 23.277], [1.681, 3.634, 19.228], [9.676, 3.435, 14.979], [3.757, 8.645, 23.659], [0.528, 5.136, 18.248], [6.923, 3.309, 15.149], [8.969, 6.89, 21.695], [3.971, 10.464, 19.55], [9.063, 10.304, 19.495], [1.316, 8.64, 23.707], [9.914, 5.054, 20.025], [2.466, 6.89, 23.284], [8.553, 3.168, 19.535], [6.252, 3.388, 21.886], [10.203, 1.638, 20.007], [0.151, 10.391, 18.128], [3.575, 3.234, 19.535], [1.002, 3.387, 21.886], [6.574, 5.136, 23.707], [0.864, 1.888, 18.196], [7.734, 1.348, 19.34], [10.325, 5.642, 16.269], [2.468, 3.388, 23.281], [2.683, 1.336, 18.842], [9.86, 3.314, 17.998], [0.995, 6.89, 21.893], [4.543, 5.064, 19.822], [0.993, 10.391, 21.893], [8.401, 6.575, 19.63], [2.464, 10.391, 23.283], [9.009, 8.64, 23.65], [10.363, 8.812, 20.153], [6.416, 8.805, 18.276], [3.759, 1.64, 23.656], [3.724, 3.386, 21.698], [6.05, 4.934, 18.143], [6.244, 6.891, 21.896], [1.322, 5.137, 23.707], [10.38, 8.64, 22.179], [5.135, 5.137, 22.183], [10.105, 6.023, 13.943], [7.332, 4.817, 19.813], [2.098, 6.476, 18.687], [8.965, 10.39, 21.693], [5.465, 0.138, 18.154], [4.834, 1.739, 20.133], [6.569, 8.639, 23.71], [1.359, 1.394, 16.229], [7.832, 5.822, 17.426], [1.316, 1.643, 23.708], [1.675, 4.132, 16.762], [1.006, 8.37, 18.555], [8.366, 1.326, 15.597], [3.762, 5.139, 23.652], [9.009, 1.634, 23.652], [10.087, 10.174, 15.638], [6.412, 1.808, 11.233], [0.943, 1.415, 13.681], [4.277, 8.34, 17.672], [6.048, 6.844, 18.939], [8.513, 6.357, 15.783], [4.393, 8.397, 14.932], [4.841, 10.158, 14.325], [9.301, 7.904, 15.515], [6.48, 7.929, 16.442], [8.001, 10.046, 17.606], [0.679, 4.433, 14.9], [7.173, 5.795, 14.564], [1.248, 8.341, 16.544], [9.993, 6.973, 18.425], [3.362, 4.603, 16.119], [1.308, 8.474, 11.913], [5.857, 0.414, 15.509], [7.867, 8.559, 19.67], [4.676, 4.604, 14.716], [3.29, 5.054, 12.746], [0.786, 7.298, 15.156]]}, "structure_after_r2SCAN": {"cell_angstrom": [10.5, 10.5, 29.0], "elements": "Si O O Si Si Si Si O O Si Si O Si O O O O O O Si O O Si O O O O Si O Si O Si O O O O O O Si O O O Si O Si O Si Si O Si O Si Si O O Si O O O O O O O Si O Si O O O O O O O O O Hf Hf Hf O O O Hf O Hf O Hf O Hf Hf Hf O O O Hf O O Hf Hf O O Hf Hf O O O Hf O O Hf O O Hf O O O O O Hf Hf O O Hf O O Hf O O Hf Hf O O O O O O O O O O O Hf O O O Sr O O O O Ti O Ti O O O Ti O O O Ti Ti O O O Sr Ti", "tags": "0001100000110101011101100110010111110111010011111000110111100100101010101212122222122221221121121121212111221112112121221122122221112112112111221111111111111111111111", "positions_angstrom": [[0.76, 0.581, 5.984], [4.452, 4.374, 8.15], [8.65, 3.185, 6.873], [2.661, 2.613, 9.956], [8.526, 5.222, 10.043], [4.683, 7.5, 6.683], [5.706, 1.906, 6.076], [0.191, 9.733, 6.69], [2.17, 0.05, 5.331], [8.631, 1.666, 6.284], [4.874, 7.889, 16.128], [4.359, 6.302, 10.198], [9.533, 9.768, 7.833], [4.283, 3.968, 17.42], [4.379, 6.017, 6.07], [2.193, 6.091, 14.874], [1.183, 1.844, 6.909], [9.906, 0.885, 11.577], [7.524, 4.066, 10.549], [7.056, 3.166, 11.791], [5.341, 3.475, 5.811], [5.596, 10.309, 9.67], [6.238, 4.703, 14.146], [3.704, 10.429, 7.586], [3.813, 7.754, 8.039], [3.358, 0.914, 14.316], [9.396, 5.721, 11.302], [9.352, 4.511, 7.476], [2.787, 3.875, 6.173], [2.126, 1.88, 14.681], [4.206, 8.718, 5.693], [8.334, 2.83, 14.515], [10.034, 10.007, 9.336], [8.189, 2.729, 12.888], [2.526, 3.459, 14.544], [6.036, 4.159, 12.603], [7.197, 1.58, 5.533], [1.247, 8.574, 13.684], [3.667, 5.012, 9.404], [4.556, 6.316, 16.586], [8.646, 0.603, 7.526], [3.531, 3.876, 10.567], [1.56, 3.396, 7.12], [2.054, 3.38, 8.665], [3.197, 7.286, 9.448], [5.551, 10.231, 12.452], [0.133, 5.743, 12.326], [0.945, 1.156, 12.008], [2.558, 8.41, 10.325], [7.62, 7.162, 7.832], [9.89, 1.242, 5.29], [4.726, 0.668, 8.616], [6.307, 0.21, 11.109], [1.547, 2.3, 11.038], [8.622, 8.436, 7.829], [9.382, 10.04, 10.832], [7.643, 6.49, 9.384], [3.685, 1.468, 9.584], [1.834, 10.356, 11.787], [9.582, 4.357, 9.073], [0.354, 4.46, 6.841], [10.04, 8.741, 11.532], [4.675, 0.869, 5.356], [4.265, 4.461, 6.525], [7.78, 10.042, 10.938], [3.661, 10.243, 5.961], [2.352, 5.919, 9.01], [8.454, 5.859, 7.248], [0.879, 4.389, 12.834], [5.608, 1.663, 7.693], [1.366, 6.635, 11.786], [6.298, 7.531, 6.945], [2.663, 9.122, 19.428], [6.59, 1.919, 23.52], [5.133, 9.053, 19.901], [5.152, 1.918, 21.994], [6.935, 1.484, 17.023], [10.408, 5.413, 21.99], [6.264, 10.666, 21.707], [9.035, 5.412, 23.458], [3.738, 7.173, 21.515], [10.402, 1.917, 21.991], [7.023, 3.421, 17.715], [5.15, 8.919, 22.0], [3.736, 10.671, 21.512], [7.737, 10.666, 23.092], [8.996, 3.657, 21.507], [3.961, 7.39, 19.257], [7.74, 7.165, 23.092], [7.741, 3.662, 23.09], [1.71, 3.898, 19.072], [9.652, 3.676, 14.858], [3.779, 8.923, 23.472], [0.564, 5.398, 18.101], [6.918, 3.499, 15.004], [8.99, 7.167, 21.507], [3.998, 10.731, 19.371], [9.081, 10.57, 19.313], [1.338, 8.918, 23.519], [9.941, 5.323, 19.849], [2.487, 7.167, 23.096], [8.581, 3.442, 19.358], [6.273, 3.666, 21.699], [10.229, 1.904, 19.823], [0.172, 10.64, 17.958], [3.602, 3.493, 19.367], [1.024, 3.665, 21.699], [6.596, 5.413, 23.52], [0.896, 2.151, 18.039], [7.756, 1.617, 19.164], [10.374, 5.884, 16.124], [2.489, 3.665, 23.093], [2.714, 1.607, 18.662], [9.892, 3.583, 17.828], [1.016, 7.167, 21.706], [4.579, 5.326, 19.642], [1.014, 10.668, 21.706], [8.426, 6.861, 19.456], [2.485, 10.668, 23.096], [9.031, 8.917, 23.462], [10.38, 9.076, 19.972], [6.438, 9.066, 18.079], [3.78, 1.918, 23.468], [3.746, 3.664, 21.511], [6.086, 5.192, 17.976], [6.265, 7.168, 21.708], [1.344, 5.415, 23.519], [10.401, 8.918, 21.992], [5.156, 5.415, 21.995], [10.148, 6.208, 13.82], [7.368, 5.096, 19.629], [2.13, 6.738, 18.508], [8.987, 10.668, 21.505], [5.482, 0.402, 17.97], [4.865, 2.004, 19.948], [6.591, 8.916, 23.522], [1.383, 1.607, 16.086], [7.858, 6.074, 17.212], [1.338, 1.921, 23.521], [1.688, 4.329, 16.604], [1.034, 8.632, 18.4], [8.389, 1.538, 15.453], [3.784, 5.416, 23.464], [9.03, 1.912, 23.465], [10.09, 10.378, 15.505], [6.39, 1.841, 11.168], [0.927, 1.556, 13.584], [4.294, 8.597, 17.496], [6.085, 7.11, 18.748], [8.553, 6.549, 15.575], [4.346, 8.589, 14.771], [4.838, 10.335, 14.205], [9.333, 8.108, 15.33], [6.47, 8.176, 16.24], [8.012, 10.31, 17.429], [0.693, 4.627, 14.79], [7.21, 5.969, 14.343], [1.275, 8.591, 16.384], [10.02, 7.235, 18.252], [3.386, 4.821, 15.972], [1.33, 8.578, 11.822], [5.875, 0.623, 15.344], [7.885, 8.83, 19.483], [4.704, 4.856, 14.573], [3.287, 5.219, 12.636], [0.824, 7.489, 15.052]]}, "run_times": ["melt and quench of 2 cells with the learned potential PET-MAD, 64 runs (166 atoms): 2,059 to 6,243 s each on 4 vCPUs (AMD EPYC, Intel Xeon).", "r²SCAN relaxation, 128 runs (166 atoms): 95 to 902 s each on 16 vCPUs (AMD EPYC, Intel Xeon).", "HSE06 single point, 4 runs (166 atoms): 474 to 616 s each on 16 vCPUs (AMD EPYC)."]}